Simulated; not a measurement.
{"formula": "TlBiVCl6", "space_group": "P-31c", "property": "band gap", "method": {"name": "HSE06, without phonons or spin–orbit coupling, but for the values that name the coupling", "program": "dft", "known_error": "In our tests on 44 magnetic insulators of 3d metals, HSE06 missed the measured gap, mostly an edge of absorption, by 0.7 eV on average, and was usually too wide."}, "notes": ["Whether the gap is direct is judged in the zone of the magnetic cell, which is twice as large as the crystal's primitive cell and folds its bands.", "Excitations within a partly filled d shell can absorb light far below this gap.", "That is with the moments along c, and is only an estimate, since a magnet's band edges may be other states in the two methods.", "The remaining notes are on the crystal's structure and ground state.", "r²SCAN+U+rVV10 can choose the wrong magnetic order, or give one to a crystal that really has none."], "caution": "The crystal's structure or ground state is in some doubt; see the notes after the results.", "structure": {"cell": {"a": 6.795, "c": 13.451}, "sites": [["Tl", "2b", 0, 0, 0], ["Bi", "2c", "1/3", "2/3", 0.25], ["V", "2d", "2/3", "1/3", 0.25], ["Cl", "12i", 0.0241, 0.3826, 0.6398]], "relaxed_in": "r²SCAN+U+rVV10 (U = 1 eV on V)", "starting_structure": "a calculated one from the Alexandria database"}, "values": {"band_gap_eV": 3.1, "gap_type": "indirect", "least_direct_gap_eV": 3.17, "band_gap_with_spin_orbit_eV": 2.12, "sizes_of_the_largest_moments_within_atomic_spheres_μB": {"V": 2.51}}, "ground_state": {"method": "r²SCAN+U+rVV10", "program": "dft", "energy_above_hull_meV_per_atom": 40, "band_gap_eV": 2.42, "band_gap_with_spin_orbit_eV": 1.44, "magnetic_order": "antiferromagnetic", "kind_of_order_is_decided_in_this_method": false}, "notes_on_the_results": {"notes": ["The gap with spin–orbit coupling is HSE06's, less the 0.98 eV that the coupling takes from the gap in r²SCAN+U+rVV10 on this structure.", "The remaining notes are on the crystal's structure and ground state.", "The magnetic order is undecided, since the lowest states are too close to rank with confidence.", "The gap depends on the order: in r²SCAN+U+rVV10 and on the same k-points, another state, with a net moment of 3.0 μB per formula unit, has a gap that is 0.06 eV narrower.", "The ground state's band edges weren't searched for again with spin–orbit coupling, so its gap with that may be too wide."]}, "run_times": {"this_property": ["HSE06 single point with band energies (36 atoms, 6 k-points, bands at 7 k-points, spin-polarised): 3.9 min on 32 vCPUs (Intel Xeon)."]}}